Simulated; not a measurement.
{"formula": "Zr6Ti12O", "space_group": "R-3m", "property": "Bader charges", "method": {"name": "r²SCAN, with Bader's analysis of the density", "program": "our DFT code", "known_error": "In our tests on over 100 crystals, our DFT code's and VASP's mean charges of an element differed by 0.01 e in the median, and by about 0.3 e at most, in perchlorates, where our DFT code's match a calculation with all the electrons."}, "notes": ["Sites are numbered by element in the order of the structure's list, and are given only where an element's atoms differ by 0.05 e or more.", "A Bader charge is not an oxidation state: in a salt it's usually smaller, and in an alloy it also counts how the atoms share the space.", "Our own script averages the atoms' charges, and gives any maximum of the density on a bond between two like atoms of a non-metal or metalloid to those atoms.", "Electrons between the atoms, as in an electride, count as an atom's unless the density has a maximum there."], "structure": {"cell": {"a": 9.167, "c": 14.499}, "sites": [["Zr", "18h", 0.1135, 0.8865, 0.7475], ["Ti", "18h", 0.1074, 0.8926, 0.0832], ["Ti", "18h", 0.1105, 0.8895, 0.4228], ["O", "3a", 0, 0, 0]], "relaxed_in": "r²SCAN", "starting_structure": "a calculated one from the Alexandria database"}, "values": {"mean_charges_e": {"Zr": -0.09, "Ti": 0.17, "O": -1.5}, "charges_of_unlike_sites_e": {"Ti1": 0.34, "Ti2": 0.0}, "mean_basin_volumes_Å3": {"Zr": 22.4, "Ti": 17.3, "O": 9.6}}, "ground_state": {"method": "r²SCAN", "program": "our DFT code", "energy_above_hull_meV_per_atom": 70, "magnetic_order": "none"}, "run_times": {"this_property": ["Our DFT code, r²SCAN single point with Bader charges (19 atoms, 7×7×7 k-mesh): 36 s on 16 vCPUs (AMD EPYC)."]}}